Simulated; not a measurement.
{"formula": "Hf2CuSb3", "space_group": "P-4m2", "property": "surface energy and work function", "of": {"face": "(1 0 0)", "termination": "half a plane of HfCuSb, with HfSb2 at 1.95 Å beneath it as cut"}, "method": {"name": "r²SCAN on a slab", "program": "dft"}, "notes": ["The cut leaves half of one plane on each side, and a face that ends in a whole plane can have very different values.", "The cut breaks 15.0 Hf–Sb (2.92 to 2.98 Å), 6.0 Cu–Sb (2.76 Å) and 6.0 Hf–Cu (2.98 Å) bonds per nm², for the two new faces together.", "The slab is bare and stoichiometric. A learned potential (PET-OMat) chose its cut and starting positions, from which r²SCAN relaxed it, with its middle held.", "The values leave out spin–orbit coupling."], "caution": "Some of these results are doubtful; see the notes after them.", "values": {"surface_energy_J_per_m2": null, "work_function_eV": null}, "structure": {"cell": {"a": 3.903, "c": 8.548}, "sites": [["Hf", "2g", 0, 0.5, 0.2631], ["Cu", "1a", 0, 0, 0], ["Sb", "1b", 0.5, 0.5, 0], ["Sb", "2g", 0, 0.5, 0.6237]], "relaxed_in": "r²SCAN", "starting_structure": "a measured one from the Crystallography Open Database", "slab": {"atoms": 48, "thickness_A": 15.6, "surface_cell": {"a": 7.81, "b": 9.4, "gamma": 65.5}}}, "ground_state": {"method": "r²SCAN", "program": "dft", "energy_above_hull_meV_per_atom": 53, "magnetic_order": "none"}, "notes_on_the_results": {"notes": ["More than 3.5 Å below the face, neighbouring atoms move 0.8 Å against each other as the slab relaxes, so it may no longer be a piece of this crystal. So its figures are unreliable, and none is given as a value."], "on_the_method": {"known_error": "None applies, since it gives no value."}}, "run_times": {"this_property": ["The learned potential PET-OMat, first guess at the structure, which DFT may not use (6 atoms): 14 s on 4 vCPUs (AMD EPYC).", "The learned potential PET-OMat, screening and relaxations of candidate slabs, 3 runs (at most 112 atoms): from 27 s (1 face) to 4.0 min (12 faces) on 16 vCPUs (AMD EPYC), summing to 5.8 min.", "r²SCAN relaxation in a fixed cell, 4 runs (cell with vacuum): from 16 s (12 atoms, 100 k-points, 4 steps) to 8.8 min (48 atoms, 20 k-points, 13 steps) on 16 vCPUs (AMD EPYC), summing to 15 min.", "r²SCAN single point, 4 runs: from 29 s (12 atoms, 714 k-points) to 4.1 min (48 atoms, 42 k-points, cell with vacuum) on 16 vCPUs (AMD EPYC), summing to 10 min.", "r²SCAN single point, 3 runs: from 52 s (6 atoms, 1,568 k-points) to 2.2 min (6 atoms, 1,680 k-points) on 4 vCPUs (AMD EPYC), summing to 4.0 min.", "Together these used 8.6 vCPU-hours.", "These runs were for 4 cuts of its faces together."]}}